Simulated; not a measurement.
{"series": "the passivants of one O vacancy (at O83, a vacancy of O) in a stack of amorphous Al₂O₃ on bixbyite In₂O₃(001), by the passivant", "what_changes": "the passivant", "about": "These values are gathered from the members' own records, and the series may have further members that aren't given here. A pair of members is compared in the methods that have both. The methods disagree on it if two put it in opposite orders, each by more than any stated margin, and it's otherwise too close to tell if one is within that margin. Signs are counted likewise. A percentage is null where the mean size is within the margin. Agreement between methods doesn't show that they're right.", "quantities": [{"quantity": "the binding energy against the free atoms or radicals, in eV, with the Fermi level at mid-gap in bixbyite In₂O₃", "methods_and_checks": ["Plane-wave PAW DFT, with waves that fade out about a cutoff of 510 eV and end at 561, the one k-point (¼, ¼, ¼) and 0.01 eV of Gaussian smearing. The meta-GGA r²SCAN and the screened hybrid HSE06 each relaxed all the atoms, at a fixed lattice. The learned potential PET-MAD proposed the forms. Each defect is in its lowest held charge, and a group such as OH is whole unless a note says otherwise. A layer's band edges are calculated apart, in the same functional on a k-mesh, and lined up by the potential at its inner atoms. They are the bulk material's, and lack a thin layer's confinement, though a monolayer's are those of the lone sheet. A crystal's have r²SCAN's shift from spin–orbit coupling, which nothing else has, and a glass's lie in the tails of its bands. Against 10 measured activation energies of H₂'s reaction with dangling bonds and of the H's loss, with zero-point terms, HSE06 was 0.35 eV off on average (16% of their size). That missed our marks, but beat predicting no change between like cases. The others' mean misses were: HISS 0.36 eV (17%), r²SCAN 0.39 eV (18%). At the Si and Ge of a channel, its barriers counted from H₂ in the gas were on average 0.33 eV too low (21%), and its energies to free an H atom 0.48 eV too high (18%). Some of the measured barriers count from H₂ dissolved in the oxide, which could move that first error by 0.1 eV (6%) either way. Those are all in Si, SiGe, SiC or SiO₂, and no other material's, passivant's or step's energy was checked. r²SCAN's anharmonic X–H stretches were on average 2.6% from 12 measured ones, some of them on free surfaces. That failed our check, as it did no better between like cases than predicting no change. Against 10 measured levels of dangling bonds at Si and SiC under SiO₂, HSE06 was 0.58 eV off on average (28% of the gap). That failed our check, as it did no better between like cases than predicting no change. On Si its +1/0 levels were on average 0.31 eV too low (28%), and its 0/−1 levels 0.13 eV too high (12%). On SiC those of a C adatom over a second-layer C, which may not be the measured centre, were 2.01 eV too high (62%). Against 46 measured levels of main-group defects in bulk crystals, placed in the middle of such stacks' channels, HSE06 gave a value for 43, and was 0.13 eV off on average (7% of the gap). That missed our marks, but beat predicting no change between like cases. Against 24 measured levels of transition metals placed likewise, HSE06 was 0.18 eV off on average (13% of the gap). That passed our check. Against 9 measured levels in insulators, which are less surely assigned, HSE06 gave a value for 7, and was 0.54 eV off on average (8% of the insulator's calculated gap), mostly too low. That missed our marks, but beat predicting no change between like cases. Against 36 measured valence offsets at insulators, HSE06 was 0.73 eV off on average (36% of their size), mostly too low. That missed our marks, but beat predicting no change between like cases. HSE06's isotropic hyperfine couplings were a median of 22% from 9 measured ones. That missed our marks, but beat predicting no change between like cases. On amorphous Al₂O₃ on bixbyite In₂O₃(001): The disorder of so small a cell leaves a built-in field of about 0.5 V/nm in the film, in HSE06, which shifts its levels with depth."], "members": [{"member": "2 F", "note": "At mid-gap HSE06 has the charge +2 when bare, and 0 with the passivant.", "HSE06": 6.46, "HISS": 6.71, "r²SCAN": 7.8}, {"member": "2 H", "note": "At mid-gap HSE06 has the charge +2 when bare, and +4 with the passivant. In HSE06's charge +4 the passivant has left the vacancy's neighbours, and bonds only to O54 and O88. That charge's energies and levels are those of the open vacancy with the passivant beside it. In HSE06's charge +3 the passivant has left the vacancy's neighbours, and bonds only to O54 and O88. That charge's energies and levels are those of the open vacancy with the passivant beside it.", "HSE06": 6.11, "HISS": 6.4, "r²SCAN": 5.43}, {"member": "Cl", "note": "At mid-gap HSE06 has the charge +2 when bare, and +1 with the passivant.", "HSE06": 1.33, "HISS": 1.43, "r²SCAN": 1.91}, {"member": "F", "note": "At mid-gap HSE06 has the charge +2 when bare, and +1 with the passivant.", "HSE06": 4.42, "HISS": 4.55, "r²SCAN": 5.11}, {"member": "H", "note": "At mid-gap HSE06 has the charge +2 when bare, and +3 with the passivant. In HSE06's charge +3 the passivant has left the vacancy's neighbours, and bonds only to O53. That charge's energies and levels are those of the open vacancy with the passivant beside it. In HSE06's charge +2 the passivant has left the vacancy's neighbours, and bonds only to O88. That charge's energies and levels are those of the open vacancy with the passivant beside it.", "HSE06": 3.28, "HISS": 3.37, "r²SCAN": 2.97}, {"member": "N", "note": "At mid-gap HSE06 has the charge +2 when bare, and +4 with the passivant. In HSE06's charge +5 the passivant has left the vacancy's neighbours, and bonds only to O88 and O68. The vacancy has itself moved or spread, so that charge's energies and levels include a rearrangement, which the bare defect's may lack. With the passivant: In HSE06 these atoms have left their sites in the clean stack, by up to 3.3 Å: in charge +5 and +4, O86. The energies and levels of such a charge include that rearrangement. With the passivant: In charge +3 and +2 the atoms ended in different forms in HSE06 and r²SCAN, so part of their difference is one of structure. ", "HSE06": 1.91, "HISS": 1.78, "r²SCAN": 1.96}], "agreement": {"margin": 0.05, "all methods": {"on_each_member's_sign": {"agree": 6, "disagree": 0}, "on_each_pair's_order": {"agree": 14, "disagree": 0, "too_close_to_tell": 1}}, "HISS against HSE06": {"on_each_member's_sign": {"agree": 6, "disagree": 0}, "on_each_pair's_order": {"agree": 15, "disagree": 0}, "mean_difference": 0.122, "mean_absolute_difference_as_percent_of_the_mean_size": 4.2, "mean_absolute_difference_in_changes_between_members_as_percent_of_their_mean_size": 6.6}, "r²SCAN against HSE06": {"on_each_member's_sign": {"agree": 6, "disagree": 0}, "on_each_pair's_order": {"agree": 14, "disagree": 0, "too_close_to_tell": 1}, "mean_difference": 0.278, "mean_absolute_difference_as_percent_of_the_mean_size": 15.5, "mean_absolute_difference_in_changes_between_members_as_percent_of_their_mean_size": 34.6}}}, {"quantity": "the energy that passivation takes up, in eV, with atoms exchanged with their elements and the Fermi level at mid-gap in bixbyite In₂O₃", "methods_and_checks": ["Plane-wave PAW DFT, with waves that fade out about a cutoff of 510 eV and end at 561, the one k-point (¼, ¼, ¼) and 0.01 eV of Gaussian smearing. The meta-GGA r²SCAN and the screened hybrid HSE06 each relaxed all the atoms, at a fixed lattice. The learned potential PET-MAD proposed the forms. Each defect is in its lowest held charge, and a group such as OH is whole unless a note says otherwise. A layer's band edges are calculated apart, in the same functional on a k-mesh, and lined up by the potential at its inner atoms. They are the bulk material's, and lack a thin layer's confinement, though a monolayer's are those of the lone sheet. A crystal's have r²SCAN's shift from spin–orbit coupling, which nothing else has, and a glass's lie in the tails of its bands. Against 10 measured activation energies of H₂'s reaction with dangling bonds and of the H's loss, with zero-point terms, HSE06 was 0.35 eV off on average (16% of their size). That missed our marks, but beat predicting no change between like cases. The others' mean misses were: HISS 0.36 eV (17%), r²SCAN 0.39 eV (18%). At the Si and Ge of a channel, its barriers counted from H₂ in the gas were on average 0.33 eV too low (21%), and its energies to free an H atom 0.48 eV too high (18%). Some of the measured barriers count from H₂ dissolved in the oxide, which could move that first error by 0.1 eV (6%) either way. Those are all in Si, SiGe, SiC or SiO₂, and no other material's, passivant's or step's energy was checked. r²SCAN's anharmonic X–H stretches were on average 2.6% from 12 measured ones, some of them on free surfaces. That failed our check, as it did no better between like cases than predicting no change. Against 10 measured levels of dangling bonds at Si and SiC under SiO₂, HSE06 was 0.58 eV off on average (28% of the gap). That failed our check, as it did no better between like cases than predicting no change. On Si its +1/0 levels were on average 0.31 eV too low (28%), and its 0/−1 levels 0.13 eV too high (12%). On SiC those of a C adatom over a second-layer C, which may not be the measured centre, were 2.01 eV too high (62%). Against 46 measured levels of main-group defects in bulk crystals, placed in the middle of such stacks' channels, HSE06 gave a value for 43, and was 0.13 eV off on average (7% of the gap). That missed our marks, but beat predicting no change between like cases. Against 24 measured levels of transition metals placed likewise, HSE06 was 0.18 eV off on average (13% of the gap). That passed our check. Against 9 measured levels in insulators, which are less surely assigned, HSE06 gave a value for 7, and was 0.54 eV off on average (8% of the insulator's calculated gap), mostly too low. That missed our marks, but beat predicting no change between like cases. Against 36 measured valence offsets at insulators, HSE06 was 0.73 eV off on average (36% of their size), mostly too low. That missed our marks, but beat predicting no change between like cases. HSE06's isotropic hyperfine couplings were a median of 22% from 9 measured ones. That missed our marks, but beat predicting no change between like cases. On amorphous Al₂O₃ on bixbyite In₂O₃(001): The disorder of so small a cell leaves a built-in field of about 0.5 V/nm in the film, in HSE06, which shifts its levels with depth."], "members": [{"member": "2 F", "note": "At mid-gap HSE06 has the charge +2 when bare, and 0 with the passivant.", "HSE06": -4.91, "HISS": -5.41, "r²SCAN": -6.09}, {"member": "2 H", "note": "At mid-gap HSE06 has the charge +2 when bare, and +4 with the passivant. In HSE06's charge +4 the passivant has left the vacancy's neighbours, and bonds only to O54 and O88. That charge's energies and levels are those of the open vacancy with the passivant beside it. In HSE06's charge +3 the passivant has left the vacancy's neighbours, and bonds only to O54 and O88. That charge's energies and levels are those of the open vacancy with the passivant beside it.", "HSE06": -1.58, "HISS": -1.87, "r²SCAN": -0.76}, {"member": "Cl", "note": "At mid-gap HSE06 has the charge +2 when bare, and +1 with the passivant.", "HSE06": -0.02, "HISS": -0.22, "r²SCAN": -0.61}, {"member": "F", "note": "At mid-gap HSE06 has the charge +2 when bare, and +1 with the passivant.", "HSE06": -3.65, "HISS": -3.9, "r²SCAN": -4.26}, {"member": "H", "note": "At mid-gap HSE06 has the charge +2 when bare, and +3 with the passivant. In HSE06's charge +3 the passivant has left the vacancy's neighbours, and bonds only to O53. That charge's energies and levels are those of the open vacancy with the passivant beside it. In HSE06's charge +2 the passivant has left the vacancy's neighbours, and bonds only to O88. That charge's energies and levels are those of the open vacancy with the passivant beside it.", "HSE06": -1.02, "HISS": -1.11, "r²SCAN": -0.63}, {"member": "N", "note": "At mid-gap HSE06 has the charge +2 when bare, and +4 with the passivant. In HSE06's charge +5 the passivant has left the vacancy's neighbours, and bonds only to O88 and O68. The vacancy has itself moved or spread, so that charge's energies and levels include a rearrangement, which the bare defect's may lack. With the passivant: In HSE06 these atoms have left their sites in the clean stack, by up to 3.3 Å: in charge +5 and +4, O86. The energies and levels of such a charge include that rearrangement. With the passivant: In charge +3 and +2 the atoms ended in different forms in HSE06 and r²SCAN, so part of their difference is one of structure. ", "HSE06": 3.0, "HISS": 2.91, "r²SCAN": 2.82}], "agreement": {"margin": 0.05, "all methods": {"on_each_member's_sign": {"agree": 5, "disagree": 0, "too_close_to_tell": 1}, "on_each_pair's_order": {"agree": 14, "disagree": 0, "too_close_to_tell": 1}}, "HISS against HSE06": {"on_each_member's_sign": {"agree": 5, "disagree": 0, "too_close_to_tell": 1}, "on_each_pair's_order": {"agree": 15, "disagree": 0}, "mean_difference": -0.237, "mean_absolute_difference_as_percent_of_the_mean_size": 10.0, "mean_absolute_difference_in_changes_between_members_as_percent_of_their_mean_size": 5.3}, "r²SCAN against HSE06": {"on_each_member's_sign": {"agree": 5, "disagree": 0, "too_close_to_tell": 1}, "on_each_pair's_order": {"agree": 14, "disagree": 0, "too_close_to_tell": 1}, "mean_difference": -0.225, "mean_absolute_difference_as_percent_of_the_mean_size": 26.6, "mean_absolute_difference_in_changes_between_members_as_percent_of_their_mean_size": 26.3}}}, {"quantity": "the level +4/+3 with the passivant, in eV over the valence edge of bixbyite In₂O₃"}, {"quantity": "the level +4/+2 with the passivant, in eV over the valence edge of bixbyite In₂O₃"}, {"quantity": "the level +3/+2 with the passivant, in eV over the valence edge of bixbyite In₂O₃"}, {"quantity": "the level +2/+1 with the passivant, in eV over the valence edge of bixbyite In₂O₃"}]}